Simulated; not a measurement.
{"formula": "Ag4NiTeO6", "space_group": "P-1", "property": "band gap", "method": {"name": "HSE06, without phonons or spin–orbit coupling, but for the values that name the coupling", "program": "dft", "known_error": "In our tests on 44 magnetic insulators of 3d metals, HSE06 missed the measured gap, mostly an edge of absorption, by 0.7 eV on average, and was usually too wide."}, "notes": ["The least direct gap is taken within one spin.", "HSE06's band edges were sought on its k-mesh, at points where the ground state's bands lie at or near their edges, and where its own levels pointed to a narrower gap. So a place that symmetry doesn't fix is usually taken from those bands, and is only rough.", "HSE06 can hold up moments and open a false gap in a compound that is really a metal, as many with one d electron or a mixed valence are.", "That is with the moments along c, and is only an estimate, since a magnet's band edges may be other states in the two methods.", "Coordinates of k are in the reciprocal axes of the conventional cell.", "The remaining notes are on the crystal's structure and ground state.", "r²SCAN+U can choose the wrong magnetic order, or give one to a crystal that really has none."], "caution": "The crystal's structure or ground state is in some doubt; see the notes after the results.", "structure": {"cell": {"a": 5.329, "b": 7.962, "c": 8.112, "alpha": 76.73, "beta": 81.64, "gamma": 85.66}, "sites": [["Ag", "1a", 0, 0, 0], ["Ag", "1h", 0.5, 0.5, 0.5], ["Ag", "2i", 0.0064, 0.6514, 0.3475], ["Ag", "2i", 0.246, 0.0025, 0.6157], ["Ag", "2i", 0.4785, 0.8483, 0.1464], ["Ni", "2i", 0.2586, 0.5768, 0.9198], ["Te", "2i", 0.2269, 0.2697, 0.2331], ["O", "2i", 0.0238, 0.2217, 0.4516], ["O", "2i", 0.0461, 0.801, 0.8677], ["O", "2i", 0.0555, 0.5004, 0.163], ["O", "2i", 0.3709, 0.04, 0.2831], ["O", "2i", 0.4302, 0.3351, 0.0043], ["O", "2i", 0.4985, 0.6342, 0.6945]], "relaxed_in": "r²SCAN+U (U = 2.4 eV on Ni)", "starting_structure": "a guess, made by putting other elements into another crystal's structure, and relaxing or resizing it with learned potentials"}, "values": {"band_gap_eV": 1.47, "gap_type": "indirect", "valence_top_at": "near k = (0.01, 0.38, 0.49)", "conduction_bottom_at": "Γ", "least_direct_gap_eV": 1.58, "least_direct_gap_at": "Γ", "band_gap_with_spin_orbit_eV": 1.46, "sizes_of_the_largest_moments_within_atomic_spheres_μB": {"Ni": 1.7}}, "ground_state": {"method": "r²SCAN+U", "program": "dft", "energy_above_hull_meV_per_atom": 0, "band_gap_eV": 0.56, "band_gap_with_spin_orbit_eV": 0.55, "magnetic_order": "ferromagnetic", "kind_of_order_is_decided_in_this_method": false}, "notes_on_the_results": {"notes": ["Both edges belong to the majority spin.", "The gap with spin–orbit coupling is HSE06's, less the 0.01 eV that the coupling takes from the gap in r²SCAN+U on this structure.", "The remaining notes are on the crystal's structure and ground state.", "The crystal's relaxation began in space group Cc with 24 atoms in the primitive cell, and didn't keep that symmetry.", "The magnetic order is undecided, since the lowest states are too close to rank with confidence.", "The gap depends on the order: in r²SCAN+U and on the same k-points, another state, with opposed spins and no net moment, has a gap that is 0.07 eV wider."]}, "run_times": {"this_property": ["HSE06 single point with band energies (24 atoms, 24 k-points, bands at 6 k-points, spin-polarised): 1.9 min on 16 vCPUs (AMD EPYC)."]}}